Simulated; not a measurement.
{"formula": "K2SmBiSe4", "space_group": "P2/m", "property": "electric field gradients and quadrupole couplings", "method": {"name": "r²SCAN+rVV10", "program": "our DFT code", "known_error": "In our tests on 74 crystals, 83 quadrupole couplings of various elements lay typically 10% from the measured ones, and within 25% four times in five, though small ones can be far off."}, "notes": ["The gradients are for atoms at rest. Vzz is the tensor's principal value of largest size. A coupling is the size of eQVzz/h, for the isotope's tabulated quadrupole moment Q (Stone, IAEA, INDC(NDS)-0833, 2021, and for Bi arXiv:2503.19488). A site's number counts its element's sites in the structure's order. The gradients are calculated with harder PAW data than usual, which can change the gradients at elements other than Bi by about a tenth.", "Spin–orbit coupling is left out, which can move the gradients at and beside Bi. In our tests it moved some heavy elements' by next to nothing, and Bi's in Bi₂Se₃ by over half.", "Any hyperfine field from the 4f moments of Sm is left out.", "The remaining notes are on the crystal's structure and ground state.", "Sm is calculated as trivalent, with its 4f electrons held in the core, so their moment and levels are left out. Its PAW file is pslibrary's, regenerated with an added f projector that was set by agreement with VASP.", "Sm's empty 4f level may really lie below the conduction band, and narrow the gap.", "Without spin–orbit coupling, the gap in r²SCAN+rVV10 of a compound of Pb, Bi or Po can be far wider than the real one, as it is in PbTe and Bi₂Te₃.", "With spin–orbit coupling a gap in r²SCAN+rVV10 is usually too narrow, so it needn't be nearer the real one than the gap without.", "The ground state's values with spin–orbit coupling are our DFT code's without it, plus the changes that VASP finds in r²SCAN, since our DFT code can't add it with our PAW files that hold 4f electrons in the core."], "caution": "The crystal's structure or ground state is in some doubt; see the notes after the results.", "values": {"sites": {"K1": {"Vzz_1e21_V_per_m2": -1.13, "asymmetry": 0.05, "isotope": "39K", "quadrupole_coupling_size_MHz": 1.64, "highest_NQR_line_MHz": 0.821}, "K2": {"Vzz_1e21_V_per_m2": -1.22, "asymmetry": 0.03, "isotope": "39K", "quadrupole_coupling_size_MHz": 1.78, "highest_NQR_line_MHz": 0.889}, "Sm": {"Vzz_1e21_V_per_m2": null}, "Bi": {"Vzz_1e21_V_per_m2": 4.59, "asymmetry": 0.53, "Vzz_axis": "at 38° to its shortest bond (to Se)", "isotope": "209Bi", "quadrupole_coupling_size_MHz": 46.9, "highest_NQR_line_MHz": 7.64}, "Se1": {"Vzz_1e21_V_per_m2": 13.4, "asymmetry": 0.01}, "Se2": {"Vzz_1e21_V_per_m2": -13.9, "asymmetry": 0.15}}}, "structure": {"cell": {"a": 7.398, "b": 4.255, "c": 7.961, "beta": 107.9}, "sites": [["K", "1a", 0, 0, 0], ["K", "1e", 0.5, 0.5, 0], ["Sm", "1f", 0, 0.5, 0.5], ["Bi", "1g", 0.5, 0, 0.5], ["Se", "2m", 0.2354, 0, 0.7125], ["Se", "2n", 0.2595, 0.5, 0.2855]], "relaxed_in": "r²SCAN+rVV10", "starting_structure": "a calculated one from the Alexandria database"}, "ground_state": {"method": "r²SCAN+rVV10", "program": "our DFT code", "energy_above_hull_meV_per_atom": 0, "magnetic_order_without_4f_moments": "none"}, "notes_on_the_results": {"notes": ["In 10²¹ V/m², Vzz comes out as +2.89 (asymmetry 0.04) at Sm. That isn't given as a value, since the 4f electrons are frozen as a round shell, which leaves out their own gradient.", "By Löwdin's projections, Bi's p orbital along the axis of Vzz holds 0.72 electrons, and the two across it 0.75 each on average. These counts move charge from anions to cations, so they compare only between sites with like neighbours, and to about 0.03 electron. In our tests an imbalance of under 0.2 electron followed the gradient poorly.", "The remaining notes are on the crystal's structure and ground state.", "The ground state's band edges weren't searched for again with spin–orbit coupling, so its gap with that may be too wide."]}, "run_times": {"this_property": ["Our DFT code, r²SCAN+rVV10 single point with electric field gradients (8 atoms, 168 k-points, 800 eV cutoff): 80 s on 4 vCPUs (Intel Xeon).", "Our DFT code, r²SCAN+rVV10 single point (8 atoms, 168 k-points): 51 s on 4 vCPUs (Intel Xeon).", "Together these used 8.7 vCPU-minutes."]}}